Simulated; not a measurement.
{"material": "amorphous SiO₂/largely crystalline HfO₂ with an oxide layer of 50% Nb and 50% Sc", "family": "dipole layers between amorphous silica and largely crystalline hafnia", "design": {"dopant": "Sc", "codopant": "Nb", "share": 50}, "added_cations_1e14_per_cm2": {"Nb": 3.63, "Sc": 3.63}, "method": "Learned potentials made this structure. NEP89 quenched the two films, and PET-MAD relaxed them, and then, with every mass set to 25 u, melted the middle of the stack at 5000 K, held it at 3200 K for 4.5 ps, cooled it to 1400 K in 9 ps and then to 100 K, and relaxed it. r²SCAN at 500 eV (PAW, Γ point, dipole correction) then relaxed it for up to 12 steps, towards 0.12 eV/Å. Atoms tagged 0 stayed where the potentials put them, and those tagged 2 moved as one body. The undoped stacks' and crystalline oxides' values were calculated beforehand in the DFT code, with the same PAW files. A threshold shift is the vacuum step of a blank, which is the same stack with a layer of HfO₂, less this stack's.", "check_against_measurements": "This method missed its check: for six elements, differences between mean shifts were 0.32 V off, where 0.25 was allowed and predicting no change gives 0.44. That supports a large change's direction, and not its size. The other quantities are unchecked. No measured shift was compared for Nb. Measured with Sc alone, in other stacks: −0.05 V for a whole film of its oxide, with fixed charge taken out (Adachi et al., ECS Transactions 11(4), 157, 2007).", "limits": "There is no silicon channel, gate metal or fixed charge, and the layer was put at the interface by hand. The potentials have no explicit long-range electrostatics. PET-MAD's energies favour large dipoles more than r²SCAN's do, so it probably exaggerates differences between layers. The slab's free faces can set its gap. The melt's height is fixed by an assumed volume for each oxide, which the added thickness mostly repeats.", "note": "This is one small glass. Its step scatters from glass to glass by 0.6 to 1.2 V, depending on the layer, so only the mean of many is a prediction. A state's shares are as the DFT code divides it among the atoms, and another division would give other shares.", "zero_of_the_shifts": "The blank only adds HfO₂ to HfO₂, which should shift nothing, yet its vacuum step lies 0.26 ± 0.05 V from that of the stack with no layer, for an unknown cause. So the zero of these shifts is unsure by about that much, and those from the blank were mostly more negative than the measured ones. This layer's mean shift is negative from the blank and positive from the stack with no layer, so the calculation doesn't show which way it moves a threshold.", "threshold_shift_of_all_cells_V": {"mean": -0.1, "standard_error": 0.065, "cells": 128, "mean_from_the_stack_with_no_layer": 0.164}, "r2SCAN": {"vacuum_step_hafnia_less_silica_eV": -1.828, "slab_gap_eV": 3.616, "highest_filled_state_shares": {"O": 0.94, "Si": 0.0, "Hf": 0.06, "Nb": 0.0, "Sc": 0.0}, "lowest_empty_state_shares": {"O": 0.3, "Si": 0.02, "Hf": 0.01, "Nb": 0.63, "Sc": 0.04}, "threshold_shift_V": 0.538, "largest_force_left_eV_per_angstrom": 0.087, "dopants": {"Nb": {"effective_coordination_number": 5.25, "oxygen_bond_angstrom": 1.958, "share_of_its_oxygens_on_Si": 0.36, "share_of_its_oxygens_on_Hf": 0.59}, "Sc": {"effective_coordination_number": 5.21, "oxygen_bond_angstrom": 2.086, "share_of_its_oxygens_on_Si": 0.42, "share_of_its_oxygens_on_Hf": 0.58}}, "Si_O_Si_bridges": 40, "oxygens_on_one_Si": 16, "O_O_bonds": 0}, "structure_from_the_learned_potentials": {"cell_angstrom": [10.5, 10.5, 29.0], "elements": "O Si O Si O O O Si Si Si Si O O O O O O O Si O O O O O O O O Si Si O O O Si Si Si Si O O O O O Si O Si Si O O Si O O O Si Si Si O O Si O O O O O O O O O O Si Si O O Si O O O Hf Hf O O O O Hf Hf O O Hf O O O Hf Hf O Hf O O O O O O Hf Hf Hf O Hf Hf O O O O O O O O O Hf Hf Hf O O O O Hf Hf O O O Hf O O Hf O Hf Hf O Hf O O O O Hf O O O O O O O Nb O O O Nb O O O O Sc Sc O O O O Nb O Nb O Sc Sc", "tags": "000111001000100001110011001000101100001100001110000111111100111110111110122111221122221221111121112222111211111111122221222222111121212122122222111111111111111111111111", "positions_angstrom": [[5.39, 8.342, 5.7], [2.246, 3.444, 5.784], [2.34, 6.485, 7.768], [3.615, 8.986, 10.571], [9.147, 5.228, 10.553], [1.91, 9.702, 14.479], [1.194, 2.421, 5.066], [0.856, 8.887, 6.282], [7.944, 4.368, 9.899], [4.861, 2.137, 6.398], [2.404, 6.354, 6.139], [0.125, 1.775, 7.391], [10.256, 9.103, 12.999], [1.341, 10.381, 5.845], [5.27, 7.155, 8.015], [6.27, 3.005, 6.41], [5.158, 4.375, 8.259], [4.183, 3.138, 10.51], [2.226, 0.896, 10.652], [3.62, 4.498, 16.286], [3.773, 2.955, 5.491], [7.704, 4.504, 8.294], [9.545, 9.382, 10.39], [4.968, 4.693, 12.506], [3.962, 6.274, 5.77], [1.108, 8.76, 7.88], [2.521, 7.936, 10.007], [6.443, 4.4, 7.263], [5.823, 9.786, 6.314], [7.312, 9.922, 5.725], [7.418, 0.223, 10.19], [1.628, 7.661, 5.544], [6.439, 5.261, 12.136], [7.07, 1.731, 10.57], [0.986, 2.712, 8.371], [5.941, 8.342, 8.871], [6.418, 5.698, 6.271], [5.719, 9.681, 7.942], [3.28, 10.422, 9.898], [1.064, 0.039, 11.327], [4.353, 1.982, 7.949], [0.433, 1.247, 5.888], [5.031, 0.62, 5.84], [8.786, 10.09, 6.277], [0.31, 9.313, 14.487], [5.11, 8.496, 10.236], [3.568, 9.239, 12.18], [1.553, 7.498, 8.781], [9.752, 8.802, 6.014], [9.444, 0.815, 5.426], [1.853, 4.984, 5.449], [1.41, 4.447, 12.86], [0.186, 5.162, 10.084], [5.938, 7.327, 14.008], [9.183, 0.868, 12.257], [0.185, 3.462, 13.104], [10.066, 10.141, 11.74], [8.286, 2.871, 10.637], [0.121, 3.906, 9.018], [8.699, 10.322, 7.893], [7.529, 8.282, 9.155], [6.625, 5.037, 10.554], [7.554, 4.351, 12.922], [0.378, 6.602, 9.387], [1.636, 1.924, 9.591], [2.088, 3.343, 7.383], [2.852, 3.739, 13.159], [8.344, 9.686, 9.355], [4.874, 3.008, 9.082], [6.161, 1.888, 11.913], [6.334, 2.353, 9.306], [5.295, 6.881, 6.414], [4.325, 7.72, 14.144], [7.534, 0.496, 23.93], [7.206, 9.246, 22.116], [10.058, 5.93, 19.554], [6.548, 9.458, 16.353], [0.539, 7.493, 20.343], [9.975, 0.501, 23.879], [4.677, 9.252, 21.92], [0.896, 4.155, 16.775], [4.781, 1.691, 15.858], [0.844, 3.996, 22.405], [2.283, 3.995, 23.932], [4.724, 7.501, 23.878], [8.68, 5.746, 23.505], [7.727, 7.663, 16.723], [7.534, 3.996, 23.934], [1.957, 2.246, 22.117], [8.821, 1.391, 16.562], [7.042, 7.121, 18.544], [6.69, 1.009, 16.143], [4.426, 1.944, 19.785], [5.736, 0.483, 20.321], [2.284, 0.495, 23.931], [4.544, 10.015, 15.844], [8.165, 2.598, 18.435], [5.596, 5.701, 18.342], [7.206, 2.247, 22.118], [3.428, 5.745, 23.506], [3.429, 9.244, 23.505], [6.094, 3.998, 22.406], [8.827, 7.941, 19.114], [4.264, 5.939, 19.841], [10.01, 9.419, 19.899], [1.956, 9.246, 22.117], [0.106, 4.051, 20.057], [10.461, 1.667, 17.813], [5.601, 3.837, 20.188], [0.522, 9.448, 18.112], [5.072, 3.142, 14.453], [2.832, 4.986, 18.894], [3.546, 0.122, 19.057], [10.431, 6.547, 17.597], [9.795, 2.084, 19.722], [0.843, 0.496, 22.406], [8.68, 2.247, 23.507], [9.975, 4.001, 23.876], [9.929, 2.253, 21.921], [5.774, 8.762, 18.085], [7.535, 7.496, 23.931], [0.844, 7.496, 22.403], [8.679, 9.246, 23.506], [2.284, 7.495, 23.929], [9.928, 9.255, 21.92], [9.928, 5.755, 21.92], [4.729, 9.196, 19.779], [8.081, 5.339, 19.069], [0.802, 0.596, 20.218], [0.336, 5.773, 15.686], [1.956, 5.745, 22.117], [9.63, 8.477, 17.018], [6.094, 7.496, 22.405], [3.445, 7.678, 19.743], [6.093, 0.496, 22.405], [5.211, 2.485, 18.023], [7.207, 5.745, 22.119], [9.975, 7.501, 23.876], [2.544, 2.453, 19.13], [3.429, 2.245, 23.507], [4.679, 2.252, 21.923], [4.724, 4.0, 23.878], [4.725, 0.498, 23.877], [4.678, 5.755, 21.922], [6.462, 6.852, 12.531], [1.575, 5.597, 14.047], [1.243, 5.002, 11.314], [3.715, 9.605, 14.045], [6.011, 7.473, 20.311], [6.694, 3.995, 16.684], [5.941, 5.93, 14.854], [6.716, 3.874, 18.459], [0.211, 7.896, 15.331], [9.975, 10.29, 15.479], [2.88, 1.834, 16.668], [2.949, 1.546, 11.93], [7.466, 4.458, 14.947], [1.796, 0.681, 18.238], [8.754, 0.427, 20.007], [8.307, 10.055, 17.298], [6.659, 8.674, 14.498], [9.091, 5.46, 15.153], [2.511, 3.689, 17.516], [4.36, 0.912, 13.85], [4.4, 2.62, 12.446], [8.596, 2.583, 14.956], [8.948, 2.702, 12.918], [4.066, 4.98, 14.418]]}, "structure_after_r2SCAN": {"cell_angstrom": [10.5, 10.5, 29.0], "elements": "O Si O Si O O O Si Si Si Si O O O O O O O Si O O O O O O O O Si Si O O O Si Si Si Si O O O O O Si O Si Si O O Si O O O Si Si Si O O Si O O O O O O O O O O Si Si O O Si O O O Hf Hf O O O O Hf Hf O O Hf O O O Hf Hf O Hf O O O O O O Hf Hf Hf O Hf Hf O O O O O O O O O Hf Hf Hf O O O O Hf Hf O O O Hf O O Hf O Hf Hf O Hf O O O O Hf O O O O O O O Nb O O O Nb O O O O Sc Sc O O O O Nb O Nb O Sc Sc", "tags": "000111001000100001110011001000101100001100001110000111111100111110111110122111221122221221111121112222111211111111122221222222111121212122122222111111111111111111111111", "positions_angstrom": [[5.39, 8.342, 5.7], [2.246, 3.444, 5.784], [2.34, 6.485, 7.768], [3.609, 8.937, 10.586], [9.098, 5.227, 10.536], [1.682, 9.512, 14.473], [1.194, 2.421, 5.066], [0.856, 8.887, 6.282], [7.888, 4.367, 9.907], [4.861, 2.137, 6.398], [2.404, 6.354, 6.139], [0.125, 1.775, 7.391], [10.094, 9.017, 12.917], [1.341, 10.381, 5.845], [5.27, 7.155, 8.015], [6.27, 3.005, 6.41], [5.158, 4.375, 8.259], [4.145, 3.129, 10.482], [2.188, 0.811, 10.599], [3.49, 3.807, 16.098], [3.773, 2.955, 5.491], [7.704, 4.504, 8.294], [9.533, 9.371, 10.338], [4.781, 4.668, 12.453], [3.962, 6.274, 5.77], [1.108, 8.76, 7.88], [2.522, 7.882, 10.018], [6.443, 4.4, 7.263], [5.823, 9.786, 6.314], [7.312, 9.922, 5.725], [7.392, 0.207, 10.162], [1.628, 7.661, 5.544], [6.27, 5.215, 12.112], [7.03, 1.704, 10.551], [0.986, 2.712, 8.371], [5.941, 8.342, 8.871], [6.418, 5.698, 6.271], [5.719, 9.681, 7.942], [3.247, 10.343, 9.855], [1.044, -0.039, 11.315], [4.353, 1.982, 7.949], [0.433, 1.247, 5.888], [5.031, 0.62, 5.84], [8.786, 10.09, 6.277], [0.082, 9.14, 14.437], [5.116, 8.488, 10.24], [3.532, 9.177, 12.19], [1.553, 7.498, 8.781], [9.752, 8.802, 6.014], [9.444, 0.815, 5.426], [1.853, 4.984, 5.449], [1.298, 4.409, 12.879], [0.139, 5.163, 10.077], [5.638, 7.207, 14.005], [9.196, 0.879, 12.194], [-0.01, 3.581, 13.248], [10.029, 10.108, 11.699], [8.227, 2.868, 10.654], [0.121, 3.906, 9.018], [8.699, 10.322, 7.893], [7.527, 8.264, 9.135], [6.556, 5.031, 10.54], [7.37, 4.294, 12.896], [0.368, 6.599, 9.383], [1.604, 1.886, 9.583], [2.088, 3.343, 7.383], [2.7, 3.609, 13.11], [8.325, 9.674, 9.332], [4.861, 3.012, 9.069], [6.091, 1.816, 11.876], [6.321, 2.361, 9.295], [5.295, 6.881, 6.414], [4.019, 7.528, 14.141], [7.062, 0.205, 23.834], [6.734, 8.955, 22.021], [9.651, 5.658, 19.419], [6.172, 9.333, 16.335], [0.098, 7.206, 20.247], [9.503, 0.21, 23.783], [4.205, 8.962, 21.824], [0.646, 3.912, 16.566], [4.518, 1.738, 15.806], [0.371, 3.705, 22.309], [1.811, 3.704, 23.836], [4.252, 7.21, 23.783], [8.208, 5.455, 23.409], [7.326, 7.466, 16.618], [7.062, 3.705, 23.838], [1.484, 1.955, 22.022], [8.508, 1.162, 16.422], [6.638, 6.884, 18.418], [6.37, 0.868, 16.07], [3.968, 1.632, 19.721], [5.285, 0.188, 20.239], [1.812, 0.204, 23.836], [4.209, 9.869, 15.877], [7.789, 2.389, 18.383], [5.233, 5.424, 18.189], [6.734, 1.957, 22.022], [2.956, 5.455, 23.41], [2.957, 8.954, 23.409], [5.621, 3.707, 22.311], [8.431, 7.667, 18.977], [3.912, 5.634, 19.714], [9.591, 9.143, 19.797], [1.484, 8.955, 22.021], [-0.293, 3.79, 19.97], [10.098, 1.441, 17.717], [5.19, 3.586, 20.1], [0.119, 9.167, 18.014], [5.043, 3.057, 14.272], [2.571, 4.653, 18.666], [3.064, -0.176, 19.06], [10.088, 6.282, 17.472], [9.4, 1.806, 19.626], [0.37, 0.205, 22.31], [8.208, 1.956, 23.411], [9.503, 3.711, 23.78], [9.457, 1.962, 21.825], [5.406, 8.55, 18.038], [7.062, 7.205, 23.835], [0.372, 7.206, 22.308], [8.207, 8.955, 23.41], [1.812, 7.204, 23.834], [9.456, 8.964, 21.824], [9.455, 5.464, 21.824], [4.278, 8.894, 19.688], [7.686, 5.084, 18.925], [0.372, 0.309, 20.128], [0.016, 5.549, 15.574], [1.484, 5.454, 22.021], [9.245, 8.215, 16.889], [5.621, 7.205, 22.31], [3.041, 7.346, 19.593], [5.621, 0.205, 22.309], [4.806, 2.182, 18.014], [6.734, 5.454, 22.023], [9.503, 7.21, 23.78], [2.099, 2.164, 19.013], [2.957, 1.954, 23.411], [4.206, 1.961, 21.827], [4.252, 3.709, 23.782], [4.252, 0.207, 23.782], [4.205, 5.464, 21.826], [6.259, 6.787, 12.556], [1.538, 5.518, 14.094], [1.147, 4.964, 11.344], [3.512, 9.5, 14.087], [5.583, 7.159, 20.205], [6.226, 3.577, 16.578], [5.682, 5.804, 14.856], [6.316, 3.609, 18.377], [-0.119, 7.693, 15.215], [9.706, 10.115, 15.397], [2.521, 1.466, 16.608], [2.945, 1.446, 11.856], [7.098, 4.215, 14.905], [1.386, 0.366, 18.098], [8.341, 0.154, 19.866], [7.986, 9.844, 17.178], [6.269, 8.619, 14.462], [8.735, 5.237, 15.176], [2.182, 3.306, 17.366], [4.128, 0.827, 13.898], [4.332, 2.565, 12.388], [8.312, 2.404, 14.858], [8.82, 2.68, 12.894], [3.821, 4.878, 14.378]]}, "run_times": ["melt and quench of 2 cells with the learned potential PET-MAD, 64 runs (168 atoms): 2,104 to 5,550 s each on 4 vCPUs (AMD EPYC, Intel Xeon).", "r²SCAN relaxation, 128 runs (168 atoms): 101 to 1,248 s each on 16 vCPUs (AMD EPYC, Intel Xeon).", "HSE06 single point, 4 runs (168 atoms): 422 to 907 s each on 16 vCPUs (AMD EPYC, Intel Xeon)."]}